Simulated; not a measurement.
{"formula": "C6H2F4", "space_group": "P2_1/c", "property": "band gap", "method": {"name": "HSE06, without phonons or spin–orbit coupling, but for the values that name the coupling", "program": "dft", "known_error": "In our tests on crystals of molecules or rare-gas atoms, HSE06's gap was 2 to 4.6 eV narrower than our G₀W₀'s and 3.8 narrower than one measured band gap, though 0.3 above one edge of absorption."}, "notes": ["HSE06's band edges were sought on its k-mesh, at points where the ground state's bands lie at or near their edges, and where its own levels pointed to a narrower gap. So a place that symmetry doesn't fix is usually taken from those bands, and is only rough.", "Coordinates of k are in the reciprocal axes of the conventional cell."], "values": {"band_gap_eV": 4.94, "gap_type": "indirect", "valence_top_at": "zone-boundary point k = (0.5, 0.5, −0.5)", "conduction_bottom_at": "near k = (0.03, 0, 0.33)", "least_direct_gap_eV": 5.33, "least_direct_gap_at": "near k = (0.04, 0.04, 0.27)", "band_gap_with_spin_orbit_eV": 4.94}, "structure": {"cell": {"a": 4.431, "b": 9.899, "c": 6.029, "beta": 106.06}, "sites": [["C", "4e", 0.0967, 0.1317, 0.0095], ["C", "4e", 0.1826, 0.5966, 0.6486], ["C", "4e", 0.2781, 0.0366, 0.1564], ["H", "4e", 0.3229, 0.6714, 0.7624], ["F", "4e", 0.1965, 0.2397, 0.5215], ["F", "4e", 0.4496, 0.575, 0.1963]], "relaxed_in": "r²SCAN+rVV10", "starting_structure": "a measured one from the Crystallography Open Database"}, "ground_state": {"method": "r²SCAN+rVV10", "program": "dft", "energy_above_hull_meV_per_atom": 319, "band_gap_eV": 4.05, "magnetic_order": "none"}, "notes_on_the_results": {"notes": ["Spin–orbit coupling doesn't change the gap in r²SCAN on this structure, and so is taken not to change HSE06's.", "The remaining notes are on the crystal's structure and ground state.", "Its volume ends 8% smaller than in the measured structure from which it began. The calculation leaves out thermal and zero-point expansion."]}, "run_times": {"this_property": ["HSE06 single point with band energies (24 atoms, 24 k-points, bands at 7 k-points): 15 s on 16 vCPUs (AMD EPYC).", "r²SCAN single point (24 atoms, 40 k-points): 11 s on 4 vCPUs (AMD EPYC).", "r²SCAN single point (24 atoms, 140 k-points): 9 s on 16 vCPUs (AMD EPYC).", "r²SCAN single point with band energies, 2 runs (24 atoms, 40 k-points): 6 s (bands at 36 k-points) and 11 s (bands at 109 k-points) on 16 vCPUs (AMD EPYC).", "r²SCAN single point with band energies (24 atoms, 40 k-points, bands at 15 k-points): 12 s on 4 vCPUs (AMD EPYC).", "r²SCAN+SOC single point with band energies (24 atoms, 40 k-points, with a search for the band edges over many further k-points): 12 s on 16 vCPUs (AMD EPYC).", "Together these used 16 vCPU-minutes.", "Of these, the runs added for a study of the band edges with spin–orbit coupling (methods run: r²SCAN, r²SCAN+SOC) used 12 vCPU-minutes.", "A calculation may also rest on runs that weren't added for it."]}}